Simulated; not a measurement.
{"formula": "TbN", "space_group": "Fm-3m", "property": "infrared spectrum", "method": {"name": "r²SCAN, from the harmonic vibrations at Γ and the Born charges", "program": "our DFT code", "known_error": "In our tests of r²SCAN on 200 measured infrared and Raman lines of 41 crystals, half of the frequencies were within 1.6% and nine in ten within 7%, soft ones worst, but no intensity was compared with a measurement; none of those tests used our PAW files with 4f in the core."}, "notes": ["In our runs in r²SCAN the transverse optical mode of such rare-earth nitrides was soft, and imaginary in LaN, NdN and SmN, whose measured structures are cubic. Other calculations also find cubic LaN unstable at 0 K, but stable at 500 K (Chen et al., arXiv:2104.12879). So the real mode may be much stiffer at room temperature, and any value that rests on it is doubtful.", "By symmetry, the optical modes are T1u, seen in infrared spectra alone.", "The lines are at their harmonic, transverse frequencies. Stability away from Γ wasn't calculated. Intensities are areas, averaged over directions and for a mole of the formula as it's written. A relative one has the largest as 100. Only the main shares of the kinetic energy are given.", "The remaining notes are on the crystal's structure and ground state.", "Tb is calculated as trivalent, with its 4f electrons held in the core, so their moment and levels are left out. Its PAW file is pslibrary's, regenerated with an added f projector that was set by agreement with VASP."], "caution": "The crystal's structure or ground state is in some doubt; see the notes after the results.", "values": {"infrared_active_lines": 1, "strongest_line_cm-1": 130, "its_intensity_km_per_mol": 5040, "total_intensity_km_per_mol": 5040, "highest_polar_longitudinal_frequency_cm-1": 505, "lines": [{"frequency_cm-1": 130, "symmetry": "T1u", "relative_intensity": 100, "raman_active": false, "kinetic_energy": "N 92%"}]}, "structure": {"cell": {"a": 4.926}, "sites": [["Tb", "4a", 0, 0, 0], ["N", "4b", 0.5, 0.5, 0.5]], "relaxed_in": "r²SCAN", "starting_structure": "a measured one from the Crystallography Open Database"}, "ground_state": {"method": "r²SCAN", "program": "our DFT code", "energy_above_hull_meV_per_atom": 0, "magnetic_order_without_4f_moments": "none"}, "notes_on_the_results": {"notes": ["The Born charges, as means over directions and each element's atoms, are 4.71 for Tb and −4.71 for N. A flat surface's strongest phonon polariton, at which the permittivity is −1, lies at 487 cm⁻¹.", "The remaining notes are on the crystal's structure and ground state.", "In r²SCAN, a gap as narrow as this crystal's is often half the real one, or less."]}, "run_times": {"this_property": ["Our DFT code, r²SCAN DFPT Γ-point phonons, permittivity and Born charges with their ground state (2 atoms, 11×11×11 k-mesh, 16×16×16 k-mesh for the field's response in a reduced basis, 22×22×22 k-mesh for the sum of the electric susceptibility): 55 s on 4 vCPUs (AMD EPYC).", "Our DFT code, r²SCAN DFPT Γ-point phonons with their ground state (2 atoms, 17×17×17 k-mesh): 29 s on 4 vCPUs (AMD EPYC).", "Together these used 5.6 vCPU-minutes."]}}